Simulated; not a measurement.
{"formula": "Gd2V2O7", "space_group": "C2", "property": "surface energy and band edges", "of": {"face": "(1 1 1)", "terminations": ["O, with GdO at 0.60 Å, V at 0.80 Å and O at 0.89 Å beneath it as cut", "O, with GdO at 0.57 Å, V at 0.78 Å and O at 0.94 Å beneath it as cut"]}, "method": {"name": "r²SCAN+U (U = 1 eV on V) on a slab", "program": "dft"}, "notes": ["The cut breaks 4.2 Gd–O (2.26 Å) and 4.2 V–O (1.80 Å) bonds per nm², for the two new faces together.", "The slab's two sides differ, so its energy and stress are their means, and any pair of numbers is in the order of the terminations.", "With a U, the d or f electrons at a face may have several states, and no other was sought.", "The slab is bare and stoichiometric. A learned potential (PET-OMat, with Tb for Gd) chose its cut.", "The remaining notes are on the crystal's structure and ground state.", "The crystal's structure is within 0.1 Å of space group C2/m.", "In our tests on oxides, the gap in r²SCAN with a U missed measured ones by 0.5 eV on average, and was about as often too wide as too narrow.", "r²SCAN+U can choose the wrong magnetic order, or give one to a crystal that really has none.", "With a U, an order of the d orbitals can distort a crystal far more than it really does."], "caution": "Some of these results are doubtful; see the notes after them.", "structure": {"cell": {"a": 6.91, "b": 9.417, "c": 5.131, "beta": 101.19}, "sites": [["Gd", "2a", 0, 0, 0], ["Gd", "2a", 0, 0.3843, 0], ["V", "4c", 0.236, 0.6909, 0.4077], ["O", "2b", 0, 0.6897, 0.5], ["O", "4c", 0.0931, 0.1941, 0.2782], ["O", "4c", 0.2339, 0.5359, 0.2084], ["O", "4c", 0.236, 0.8526, 0.2179]], "relaxed_in": "r²SCAN+U (U = 1 eV on V)", "starting_structure": "a calculated one from the Alexandria database", "slab": {"atoms": 55, "thickness_A": 17.3, "surface_cell": {"a": 5.84, "b": 8.2, "gamma": 81.9}}}, "values": {"mean_surface_energy_J_per_m2": null, "ionisation_energy_eV": null, "electron_affinity_eV": null}, "ground_state": {"method": "r²SCAN+U", "program": "dft", "energy_above_hull_meV_per_atom": 114, "magnetic_order": "ferrimagnetic", "kind_of_order_is_decided_in_this_method": false}, "notes_on_the_results": {"notes": ["Those differ slightly, which adds to the error of any difference between the runs, and can by itself fail a check.", "As cut, the slab has an electric field inside, from a polar cut or from charge that passes between its sides, and it wasn't relaxed. Another termination of this face needn't have one. Such a field tilts a slab's levels, and makes its energy depend on its thickness. So its figures are unreliable, and none is given as a value.", "The remaining notes are on the crystal's structure and ground state.", "The crystal's relaxation began in space group C2/m with 11 atoms in the primitive cell, and didn't keep that symmetry.", "Another structure of this formula, one from the Materials Project in space group Fd-3m, lies 53 meV per atom below the crystal.", "The magnetic order is undecided, since the lowest states are too close to rank with confidence.", "The gap depends on the order: in r²SCAN+U and on the same k-points, another state, with opposed spins and no net moment, has a gap that is 0.16 eV wider."], "on_the_method": {"known_error": "None applies, since it gives no value."}}, "run_times": {"this_property": ["The learned potential PET-OMat, first guess at the structure, which DFT may not use (11 atoms): 9 s on 4 vCPUs (AMD EPYC).", "The learned potential PET-OMat, screening and relaxations of candidate slabs, 5 runs (at most 96 atoms): from 1.8 min (1 face) to 7.7 min (14 faces) on 16 vCPUs, summing to 17 min.", "r²SCAN+U single point (44 atoms, 25 k-points, spin-polarised, cell with vacuum): 11 min on 32 vCPUs (Intel Xeon).", "r²SCAN+U single point, 26 runs (spin-polarised): from 13 s (11 atoms, 175 k-points) to 15 min (110 atoms, 15 k-points, cell with vacuum) on 16 vCPUs (AMD EPYC), summing to 95 min.", "r²SCAN+U relaxation in a fixed cell, 11 runs (spin-polarised): from 61 s (11 atoms, 176 k-points, 10 steps) to 24 min (88 atoms, 8 k-points, cell with vacuum, 9 steps) on 16 vCPUs (AMD EPYC), summing to 70 min.", "r²SCAN+U single point with band energies (44 atoms, 25 k-points, bands at 38 k-points, spin-polarised, cell with vacuum): 9.1 min on 16 vCPUs (Intel Xeon).", "r²SCAN+U single point with band energies, 2 runs (11 atoms, bands at 1 k-point, spin-polarised): 20 s (48 k-points) and 41 s (135 k-points) on 4 vCPUs (AMD EPYC).", "HSE06 single point with band energies (11 atoms, 48 k-points, bands at 6 k-points, spin-polarised): 30 s on 16 vCPUs (AMD EPYC).", "HSE06 single point (33 atoms, 9 k-points, spin-polarised, cell with vacuum): 46 min on 16 vCPUs (AMD EPYC).", "Together these used 69 vCPU-hours.", "These runs were for 9 cuts of its faces together."]}}